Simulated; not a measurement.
{"fragment": "C2", "formula": "C2", "face": "HfSi(210)", "about": "Part of a network of reactions for the thermal atomic layer deposition of HfSi on itself. The slab was cut from the crystal at rev-vdW-DF2's lattice (a = 6.878, b = 3.778, c = 5.234 Å), and is 6.0 Å thick, with its lowest 42% of atoms held and Si outermost. In rev-vdW-DF2 it had the lowest surface energy of 39 endings of 9 low-index faces that aren't polar, each in its smallest cell, at chemical potentials midway between those of the film's equilibria with its two neighbouring solids. In rev-vdW-DF2's tests of this slab with Cl, CO and an adatom, a finer k-mesh than the energies' moved an energy of adsorption by up to 0.004 eV (0.2%), a wider cell (where the site was the same) by 0.009 eV (0.5%), and more held layers by 0.07 eV (4.1%), where the percentages are of those energies' mean size.", "method": "Plane-wave PAW DFT. rev-vdW-DF2 made the structures and vibrations, from starts that learned potentials proposed, and r²SCAN+rVV10, optB88-vdW and RPBE are single points on those structures. optB88-vdW is close kin to rev-vdW-DF2, so their agreement shows little, and RPBE has no dispersion, so it binds large fragments too weakly. A star marks what is adsorbed. Each fragment is alone in its cell on a clean face, where a film that grows is crowded and rough. Energies are electronic, with no zero-point energy unless they say so. The slab is Hf24Si24, with its lowest 20 atoms held, in a cell of 1.07 nm² by 20 Å, with a dipole correction. Its k-mesh is 2×2 shifted for structures and 3×3 for energies, which are extrapolated from a Gaussian smearing of 0.2 eV. Each energy had a search for lower electronic states. rev-vdW-DF2's also tested for a magnet, and the other methods have spin only where it found one. Free molecules and solids were relaxed in rev-vdW-DF2 too, in cells and meshes of their own, and each method has one cutoff for them and the slab. Atoms count as bonded within 1.22 times the sum of their covalent radii plus 0.1 Å, and hollows of different stacking aren't told apart. Wavenumbers are with the slab held still, so by the reduced mass the stretch of a bond to one of its atoms is too low, by up to about half where that atom is much the lighter.", "search": "The learned potential PET-MAD relaxed 40 starts, which were made by docking it at random sites. It then tried 16 changes to the lowest. Another learned potential relaxed 48 more starts. DFT relaxed 2 of the proposed structures.", "known_errors": ["Against 9 binding energies of H, O and small molecules on Ru, Rh and Ir, derived from measurements, the mean absolute error was 0.33 eV (29% of the mean size) in rev-vdW-DF2, 0.49 (43%) in r²SCAN+rVV10, 0.33 (29%) in optB88-vdW and 0.29 (25%) in RPBE. In rev-vdW-DF2, all of them were too strong. RPBE's error is mostly that of NH₃ and two alkanes, which it binds too weakly or not at all. In rev-vdW-DF2, 7 differences between them of over 0.2 eV (0.61 on average) were 25% off, and 100% had the right sign. So rev-vdW-DF2 missed our pass mark (0.2 eV and 25%, with differences under 50% off and 85% right in sign). Trends between faces are barely tested. No measured case had a halogen, a precursor or a large ligand, or was on Mo or a compound.", "No measured case had B, Si, P, a bare cluster or a C–C scission, and the error in an energy of formation grows with each atom.", "A random 75 early fragments were searched again, about three times as hard and from another seed. In rev-vdW-DF2 that found a state over 0.1 eV lower (3% of a mean formation energy) in 6 of them, by at most 0.8 eV. The larger ones among them had had about 50 to 65 starts on PET-MAD, where later ones have 112."], "formation_energy_eV": {"reaction": "2 CH4(g) → C2* + 4 H2(g)", "rev-vdW-DF2": 3.3, "r²SCAN+rVV10": 3.65, "optB88-vdW": 3.3, "RPBE": 4.0, "range": "0.70 eV, 20% of their mean size (0.35 eV without RPBE)", "signs": "agree"}, "formation_energy_per_atom_eV": {"rev-vdW-DF2": 1.65, "r²SCAN+rVV10": 1.83, "optB88-vdW": 1.65, "RPBE": 2.0}, "in_rev-vdW-DF2": {"bonded": "C to 2 Hf and 1 Si (×2)", "bonds_to_the_slab_Å": {"C1–Si(s)": [2.04], "C1–Hf(s)": [2.18, 2.39], "C2–Si(s)": [2.08], "C2–Hf(s)": [2.18, 2.38]}, "own_bonds_Å": {"C1–C2": 1.33}, "bader_charge_e": -1.9, "bader_charges_e": {"C1": -0.96, "C2": -0.93}, "work_function_eV": {"clean": 4.4, "with_it": 4.62}, "d_band_centre_of_the_bonded_atoms_when_clean_eV": 1.41, "largest_move_of_a_slab_atom_Å": 0.21, "wavenumbers_cm-1": "334 385 456 465 525 1436", "poses_and_their_eV_above_it_on_the_structures_mesh": [["C to 2 Hf and 1 Si (×2)", 0.0], ["C to 2 Hf and 1 Si (×2)", 0.22]], "structure_Å": "C1 0.00 0.00 0.71; C2 0.62 -1.18 0.67; Si(s) -0.77 -1.04 -0.87; Hf(s) 1.80 0.23 -0.85; Hf(s) -1.17 1.54 -0.31; Hf(s) 1.15 -3.02 -0.35"}, "run_times": ["a search for a fragment's poses with the learned potential PET-MAD (50 atoms): 72 s on 16 vCPUs (AMD EPYC).", "relaxations with a learned potential, and not DFT (50 atoms): 6 s on one shared H100.", "rev-vdW-DF2 relaxation of a slab, 3 runs (48 to 50 atoms): 43 to 69 s each on 16 vCPUs (Intel Xeon).", "rev-vdW-DF2 single point on a slab, with a search for lower electronic states, 3 runs (48 to 50 atoms): 19 to 694 s each on 16 vCPUs (AMD EPYC, Intel Xeon).", "r²SCAN+rVV10 single point on a slab, with a search for lower electronic states, 2 runs (48 to 50 atoms): 176 to 219 s each on 16 vCPUs (AMD EPYC, Intel Xeon).", "optB88-vdW single point on a slab, with a search for lower electronic states, 2 runs (48 to 50 atoms): 36 to 44 s each on 16 vCPUs (AMD EPYC, Intel Xeon).", "RPBE single point on a slab, with a search for lower electronic states, 2 runs (48 to 50 atoms): 28 to 48 s each on 16 vCPUs (AMD EPYC).", "rev-vdW-DF2 force constants of an adsorbate by finite differences in the DFT code (50 atoms): 113 s on 16 vCPUs (AMD EPYC)."]}